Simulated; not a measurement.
{"formula": "ScGaO3", "space_group": "Pnma", "property": "elastic stiffness", "method": {"name": "r²SCAN, from the stresses under strains of about 1% with the atoms relaxed, at 0 K", "program": "dft", "known_error": "In our tests of r²SCAN on semiconductors and insulators without moments, the bulk modulus was typically 6% from the measured one (167 crystals), and the shear modulus 4%, mostly too high (57)."}, "notes": ["The constants are the independent ones, in Voigt's notation, with x along a and y in the plane of a and b.", "The first three moduli are a polycrystal's, as Hill's means of Reuss's and Voigt's bounds, and they give the sound speeds and the Debye temperature. The hydrostatic bulk modulus is a single crystal's, in the limit of zero pressure. The minimum conductivity is Cahill's estimate of what vibrations alone would carry in the same solid fully disordered, at high temperature, and isn't the crystal's.", "An elastically stable crystal can still have unstable vibrations.", "The remaining notes are on the crystal's structure and ground state.", "The gap in r²SCAN is typically 20 to 30% too narrow, by our tests."], "caution": "The crystal's structure or ground state is in some doubt; see the notes after the results.", "structure": {"cell": {"a": 5.335, "b": 7.483, "c": 5.013}, "sites": [["Sc", "4c", 0.0705, 0.25, 0.4746], ["Ga", "4a", 0, 0, 0], ["O", "4c", 0.4408, 0.25, 0.639], ["O", "8d", 0.1912, 0.5708, 0.6874]], "relaxed_in": "r²SCAN", "starting_structure": "a calculated one from the Materials Project"}, "values": {"bulk_modulus_GPa": 209, "shear_modulus_GPa": 93.8, "young_modulus_GPa": 245, "poisson_ratio": 0.3, "elastically_stable": true, "elastic_constants_GPa": {"C11": 434, "C12": 162, "C13": 145, "C22": 244, "C23": 142, "C33": 361, "C44": 78.1, "C55": 91.6, "C66": 118}, "density_g_per_cm3": 5.4, "hydrostatic_bulk_modulus_GPa": 203, "bulk_modulus_bounds_GPa": [203, 215], "shear_modulus_bounds_GPa": [90.7, 96.9], "universal_anisotropy_index": 0.41, "bulk_over_shear_modulus": 2.23, "young_moduli_along_x_y_z_GPa": [318, 159, 270], "linear_compressibilities_along_x_y_z_per_TPa": [0.83, 2.76, 1.35], "longitudinal_sound_speed_km_per_s": 7.86, "transverse_sound_speed_km_per_s": 4.17, "mean_sound_speed_km_per_s": 4.66, "debye_temperature_K": 644, "minimum_lattice_thermal_conductivity_W_per_m_K": 1.9}, "ground_state": {"method": "r²SCAN", "program": "dft", "energy_above_hull_meV_per_atom": 56, "magnetic_order": "none"}, "notes_on_the_results": {"notes": ["The remaining notes are on the crystal's structure and ground state.", "The crystal lies 56 meV per atom above another structure of this formula, one from the Materials Project in space group P6_3cm."]}, "run_times": {"this_property": ["r²SCAN relaxation in a fixed cell for the elastic constants, 7 runs (20 atoms, 96 k-points): from 9 s to 18 s (both of those: 4 steps) on 16 vCPUs, summing to 80 s."]}}